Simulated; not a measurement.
{"formula": "Tl2CeP2S7", "space_group": "P2_1/c", "property": "relaxed structure and ground state", "method": {"name": "AM05", "program": "VASP 6.6.1", "in_general": "The crystal is relaxed with density functional theory in VASP, a plane-wave PAW code, using AM05, a GGA functional, with spin. DFT starts from a learned potential's guess (PET-MAD or PET-OMat) where that lies near the starting structure, and from the starting structure too where the guess goes far. A few collinear magnetic orders are tried wherever a moment survives, and the relaxation keeps the starting symmetry unless such an order lowers it. All this is at 0 K, for perfectly ordered crystals, without zero-point energy, spin–orbit coupling, a Hubbard U or long-range dispersion forces. VASP gives the energies, forces and stresses, and our own optimiser moves the atoms and the cell, with the stress corrected for the finite cutoff.", "caveats": ["The ground state's runs didn't search the filling of the open d or f shell, so a state of lower energy, perhaps with a gap, may have been missed."]}, "notes": ["Ce's 4f electrons are in the valence. Functionals often place such levels poorly, and we haven't tested AM05 on them."], "caution": "Some of these results are doubtful; see the notes after them.", "structure": {"cell": {"a": 9.865, "b": 6.694, "c": 20.781, "beta": 110.59}, "sites": [["Tl", "4e", 0.2209, 0.0173, 0.3276], ["Tl", "4e", 0.2244, 0.5317, 0.496], ["Ce", "4e", 0.3384, 0.0333, 0.6539], ["P", "4e", 0.0186, 0.0048, 0.4506], ["P", "4e", 0.4486, 0.5064, 0.3351], ["S", "4e", 0.0696, 0.2506, 0.5995], ["S", "4e", 0.0948, 0.7429, 0.1013], ["S", "4e", 0.2418, 0.0132, 0.7684], ["S", "4e", 0.2365, 0.0215, 0.4805], ["S", "4e", 0.415, 0.0588, 0.219], ["S", "4e", 0.4786, 0.7419, 0.4016], ["S", "4e", 0.5027, 0.2476, 0.8949]], "relaxed_in": "AM05", "starting_structure": "a measured one from the Crystallography Open Database", "before_relaxation": {"space_group": "P2_1/c", "cell": {"a": 9.27, "b": 6.675, "c": 20.486, "beta": 108.41}, "sites": [["Tl", "4e", 0.1752, 0.008, 0.313], ["Tl", "4e", 0.2458, 0.5123, 0.4899], ["Ce", "4e", 0.3383, 0.0226, 0.6518], ["P", "4e", 0.0329, 0.0063, 0.4533], ["P", "4e", 0.4324, 0.5118, 0.3349], ["S", "4e", 0.0519, 0.2447, 0.6005], ["S", "4e", 0.0733, 0.7485, 0.0998], ["S", "4e", 0.2194, 0.0004, 0.7659], ["S", "4e", 0.2609, 0.0204, 0.4885], ["S", "4e", 0.4106, 0.0529, 0.2159], ["S", "4e", 0.4497, 0.7477, 0.3991], ["S", "4e", 0.4736, 0.238, 0.8943]]}}, "values": {"volume_Å3_per_atom": 26.76, "density_g_per_cm3": 4.32, "band_gap_eV": 0.0, "magnetic_order": "ferromagnetic", "net_spin_moment_μB_per_formula_unit": 1.0, "largest_atomic_spin_moment_μB": 0.92}, "measured": ["Measured at 175 K: a = 9.270 Å, b = 6.675 Å, c = 20.486 Å and β = 108.41° (McGuire et al., Chemistry of Materials, 2005; COD 4000520). The relaxed volume is 6.8% larger. In the measured cell, the relaxed fractional coordinates put the farthest atom 0.44 Å from its measured place."], "notes_on_the_results": {"notes": ["Relaxed Tl₂CeP₂S₇: space group P2_1/c, 48 atoms in the primitive cell, 26.76 Å³ per atom, 4.32 g/cm³", "Neighbours: Tl1 has 5 S at 3.07 to 3.45 Å [1 more S at 3.79 Å]. Tl2 has 8 S at 3.19 to 3.64 Å [1 more S at 3.95 Å]. Ce has 8 S at 2.86 to 3.38 Å. P1 has 3 S (1 at 2.02 and 2 at 2.03 Å) and 1 P at 2.21 Å. P2 has 4 S (1 at 2.03, 1 at 2.05 and 2 at 2.06 Å). S1 and S2 have 1 P at 2.03 Å, 1 Ce at 2.88 to 2.92 Å and 2 Tl at 3.23 to 3.64 Å. S3 has 1 P at 2.03 Å, 1 Ce at 2.86 Å and 1 Tl at 3.41 Å. S4 has 1 P at 2.02 Å, 3 Tl (1 at 3.13, 1 at 3.30 and 1 at 3.44 Å) and 1 Ce at 3.38 Å. S5 has 1 P at 2.06 Å, 2 Ce at 2.96 and 3.02 Å and 1 Tl at 3.45 Å. S6 has 1 P at 2.05 Å, 1 Ce at 2.88 Å and 2 Tl at 3.08 and 3.48 Å. S7 has 1 P at 2.06 Å, 1 Ce at 2.87 Å and 2 Tl at 3.07 and 3.19 Å. The shortest Ce–P distance is 3.43 Å and Tl–P 3.70 Å.", "DFT ends in this structure from a learned potential's guess, which lay near the starting structure.", "Elemental S couldn't be calculated in AM05, so there is no formation energy.", "Magnetism: undecided, since a doubled cell would be over our limit of 80 atoms, and so no order that alternates from cell to cell was tried. The results here are for the lowest order that was found without doubling the cell, which is ferromagnetic, with a net moment of 1.00 μB per formula unit (μ₀M = 0.036 T). There too, the lowest states are too close to rank with confidence. The moments within atomic spheres, whose radii are about 0.4 of each atom's shortest bond and so grow with it, are Ce 0.92 μB.", "This is the lowest state found from four collinear starts. On the structure relaxed from parallel spins, rougher runs with fewer k-points give the states these energies in meV per Ce, by the share of Ce–Ce pairs that are opposed: parallel, 0; none at 5.32 Å and all at 7.46 Å, +1.2; all at 5.32 Å and all at 7.46 Å, +8.5; no moments, +137.", "Band gap (AM05): none, so it is a metal. Its Fermi level lies about 0.1 eV above a gap of about 1.6 eV, with 4 electrons between them for every 48 atoms. The density of states at the Fermi level, averaged over about 0.1 eV, is 1.09 per eV per atom. Its spin polarisation is 100%, in favour of the majority spin. It is a half-metal: the minority spin has a gap of 2.08 eV, with the Fermi level 1.79 eV above the gap's lower edge."]}, "run_times": {"this_calculation": ["The learned potential PET-MAD, first guess at the structure, which DFT may not use (48 atoms): 18 s on 4 vCPUs (AMD EPYC).", "VASP, AM05 single point, 5 runs (48 atoms, light settings): from 6.2 min (24 k-points) to 31 min (24 k-points, spin-polarised) on 32 vCPUs, summing to 99 min.", "The learned potential PET-OMat, finite-difference Hessian to precondition DFT's relaxation, 3 runs (48 atoms): 12 to 20 s each on 4 vCPUs, summing to 50 s.", "VASP, AM05 relaxation, 2 runs (48 atoms, spin-polarised): 7.6 h (18 k-points, 10 steps) and 8.1 h (40 k-points, 3 steps) on 32 vCPUs (Intel Xeon).", "VASP, AM05 relaxation, unfinished (48 atoms, 40 k-points, spin-polarised): 10 h on 32 vCPUs (Intel Xeon).", "VASP, AM05 single point with band energies (48 atoms, 40 k-points, bands at 74 k-points, spin-polarised): 2.1 h on 32 vCPUs (Intel Xeon).", "Together these used 942 vCPU-hours."]}}